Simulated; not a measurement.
{"formula": "Pd7Ag3", "space_group": "C2/m", "property": "plasma frequency and Fermi velocity", "method": {"name": "r²SCAN", "program": "The DFT code and BoltzTraP2 26.3.1", "known_error": "In our tests on 28 metals, its plasma frequencies missed the measured ones by 13% in the median and were mostly too high, most of all in the magnets Fe and FeSn, at 1.7 and 2.6 times the measured."}, "notes": ["These are the figures of the magnetic order that is given, and can change much with that order."], "caution": "Some of these results are doubtful; see the notes after them.", "structure": {"cell": {"a": 14.369, "b": 3.917, "c": 5.623, "beta": 100.52}, "sites": [["Pd", "2a", 0, 0, 0], ["Pd", "4i", 0.1994, 0, 0.5952], ["Pd", "4i", 0.4002, 0, 0.703], ["Pd", "4i", 0.4008, 0, 0.204], ["Ag", "2c", 0, 0, 0.5], ["Ag", "4i", 0.1994, 0, 0.0988]], "relaxed_in": "r²SCAN", "starting_structure": "a calculated one from the Alexandria database"}, "values": {"plasma_frequency_eV": null, "rms_fermi_velocity_1e5_m_per_s": null, "resistivity_times_mean_free_path_1e-16_ohm_m2": null, "spin_polarisation_of_current_percent": null}, "ground_state": {"method": "r²SCAN", "program": "dft", "energy_above_hull_meV_per_atom": 13, "magnetic_order": "ferromagnetic", "kind_of_order_is_decided_in_this_method": false}, "notes_on_the_results": {"notes": ["The sums over the Fermi surface are at 300 K, without spin–orbit coupling. The plasma frequency is Drude's, unscreened. All electrons are taken to have one mean free path λ, which isn't calculated. Correlations that make electrons heavier are left out. The figures below failed a check, so they are only a guide, and aren't given as values.", "The plasma frequency is 5.24 eV at 17° from c, 5.21 along b and 4.42 at 17° from the normal to the bc plane, with a root mean square of 4.97. The root-mean-square velocity is 4.04 × 10⁵ m/s.", "The resistivity times λ is 9.77 × 10⁻¹⁶ Ω m² at 11° from c, 9.84 along b and 13.9 at 11° from the normal to the bc plane, with a harmonic mean of 10.9.", "The mean plasma frequency is 3.72 eV for the majority spin and 3.30 eV for the minority spin, which add in squares. In these sums the two spins have 0.42 and 0.48 states per eV and atom, with root-mean-square velocities of 4.42 and 3.67 × 10⁵ m/s. With one relaxation time, the current's spin polarisation is 12%, in favour of the majority spin.", "These figures fail our check of the slopes at some points, where the interpolated ones are about 6% too shallow.", "The remaining notes are on the crystal's structure and ground state.", "The magnetic order is undecided, since the lowest states are too close to rank with confidence. DFT often gives a metal weak moments that the real one lacks, so this one's may not be real."]}, "run_times": {"this_property": ["r²SCAN single point with band energies, 77 runs (10 atoms, 648 k-points, spin-polarised): from 37 s to 74 s (both of those: bands at 414 k-points) on 16 vCPUs (AMD EPYC), summing to 61 min.", "BoltzTraP2, band interpolation and Boltzmann transport, 4 runs (10 atoms): from 17 s (19 bands, 148 irreducible k-points) to 64 s (19 bands, 2,731 irreducible k-points) on 4 vCPUs (AMD EPYC), summing to 2.1 min.", "BoltzTraP2, band interpolation and Boltzmann transport, 2 runs (10 atoms, 19 bands): 3.6 min (7,962 irreducible k-points) and 31 min (16,966 irreducible k-points) on 32 vCPUs (AMD EPYC).", "Together these used 35 vCPU-hours."]}}